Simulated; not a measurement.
{"formula": "La4Zn3In", "space_group": "R-3m", "property": "plasma frequency and Fermi velocity", "method": {"name": "r²SCAN", "program": "The DFT code and BoltzTraP2 26.3.1", "known_error": "In our tests on 28 metals, its plasma frequencies missed the measured ones by 13% in the median and were mostly too high, most of all in the magnets Fe and FeSn, at 1.7 and 2.6 times the measured."}, "notes": ["BoltzTraP2 interpolated the bands from 663 irreducible k-points. The sums over the Fermi surface are at 300 K, without spin–orbit coupling. The plasma frequency is Drude's, unscreened. All electrons are taken to have one mean free path λ, which isn't calculated. Correlations that make electrons heavier are left out."], "values": {"plasma_frequency_eV": 3.23, "rms_fermi_velocity_1e5_m_per_s": 3.02, "resistivity_times_mean_free_path_1e-16_ohm_m2": 16.3, "lowest_plasma_frequency_eV": 2.9, "highest_plasma_frequency_eV": 3.38, "resistivity_times_mean_free_path_along_best_axis_1e-16_ohm_m2": 15.1, "resistivity_times_mean_free_path_along_worst_axis_1e-16_ohm_m2": 19.6}, "structure": {"cell": {"a": 5.375, "c": 26.54}, "sites": [["La", "6c", 0, 0, 0.1199], ["La", "6c", 0, 0, 0.369], ["Zn", "3a", 0, 0, 0], ["Zn", "6c", 0, 0, 0.2478], ["In", "3b", 0, 0, 0.5]], "relaxed_in": "r²SCAN", "starting_structure": "a calculated one from the Alexandria database"}, "ground_state": {"method": "r²SCAN", "program": "dft", "energy_above_hull_meV_per_atom": 21, "magnetic_order": "none"}, "notes_on_the_results": {"notes": ["The plasma frequency is 3.38 eV in the ab plane and 2.90 along c, with a root mean square of 3.23. On their own k-mesh, these sums have 1.20 states per eV and atom at the Fermi level.", "The resistivity times λ is 15.1 × 10⁻¹⁶ Ω m² in the ab plane and 19.6 along c, with a harmonic mean of 16.3."]}, "run_times": {"this_property": ["r²SCAN single point with band energies (8 atoms, 242 k-points, bands at 48 k-points): 17 s on 4 vCPUs (AMD EPYC).", "r²SCAN single point with band energies, 6 runs (8 atoms, 242 k-points): from 10 s (bands at 98 k-points) to 35 s (bands at 663 k-points) on 16 vCPUs (AMD EPYC), summing to 2.0 min.", "BoltzTraP2, band interpolation and Boltzmann transport, 4 runs (8 atoms): from 4 s (7 bands, 48 irreducible k-points) to 7 s (7 bands, 663 irreducible k-points) on 4 vCPUs (Intel Xeon), summing to 21 s.", "Together these used 35 vCPU-minutes."]}}